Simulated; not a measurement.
{"formula": "Ta4Fe2N", "space_group": "Fd-3m", "property": "electric field gradients and quadrupole couplings", "method": {"name": "r²SCAN", "program": "dft", "known_error": "In our tests on 74 crystals, none a known magnet or with a U, 83 quadrupole couplings lay typically 10% from the measured ones, but small ones can be far off, and in four salts with nearly degenerate d orbitals Fe's Mössbauer splittings were mostly 1.6 to 3 times too large."}, "notes": ["The gradients are for atoms at rest. Vzz is the tensor's principal value of largest size. A coupling is the size of eQVzz/h, for the isotope's tabulated quadrupole moment Q (Stone, IAEA, INDC(NDS)-0833, 2021). A site's number counts its element's sites in the structure's order.", "Spin–orbit coupling is left out, which can move the gradients at and beside Ta. In our tests it moved some heavy elements' by next to nothing, and Bi's in Bi₂Se₃ by over half.", "The gradients are those of the magnetic state, whose order, uneven filling of the orbitals or slight distortion can give a site a gradient or an asymmetry that the structure's symmetry forbids. Where it makes a site's atoms differ, the largest is given. An NQR line leaves out the hyperfine field of that order, which would split it.", "The remaining notes are on the crystal's structure and ground state.", "r²SCAN can give a metal moments that are too large, or that the real one lacks, and can choose the wrong order."], "caution": "Some of these results are doubtful; see the notes after them.", "values": {"sites": {"Ta1": {"Vzz_1e21_V_per_m2": 2.07, "asymmetry": 0.0, "isotope": "181Ta", "quadrupole_coupling_size_MHz": 158, "highest_NQR_line_MHz": 33.9}, "Ta2": {"Vzz_1e21_V_per_m2": -5.52, "asymmetry": 0.62, "isotope": "181Ta", "quadrupole_coupling_size_MHz": 423, "highest_NQR_line_MHz": 87.1}, "Fe": {"Vzz_1e21_V_per_m2": -1.75, "asymmetry": 0.0}, "N": {"Vzz_1e21_V_per_m2": 0.11, "asymmetry": 0.0, "Vzz_axis": "along ⟨111⟩", "isotope": "14N", "quadrupole_coupling_size_MHz": 0.055, "highest_NQR_line_MHz": 0.041}}}, "structure": {"origin_choice": 2, "cell": {"a": 11.626}, "sites": [["Ta", "16c", 0, 0, 0], ["Ta", "48f", 0.439, 0.125, 0.125], ["Fe", "32e", 0.2071, 0.2071, 0.2071], ["N", "16d", 0.5, 0.5, 0.5]], "relaxed_in": "r²SCAN", "starting_structure": "a calculated one from the Materials Project"}, "ground_state": {"method": "r²SCAN", "program": "dft", "energy_above_hull_meV_per_atom": 0, "magnetic_order": "ferromagnetic"}, "notes_on_the_results": {"notes": ["Among the atoms of N, Vzz lies along 4 different directions.", "By Löwdin's projections, N's p orbital along the axis of Vzz holds 1.40 electrons, and the two across it 1.40 each on average. These counts move charge from anions to cations, so they compare only between sites with like neighbours, and to about 0.03 electron. In our tests an imbalance of under 0.2 electron followed the gradient poorly.", "At Ta1, Ta2 and Fe, a coarser mesh of k-points may change the gradient by up to a quarter, or by 0.04 × 10²¹ V/m² where it is small."]}, "run_times": {"this_property": ["r²SCAN single point with electric field gradients, 2 runs (28 atoms, spin-polarised): 35 s (5×5×5 k-mesh) and 58 s (7×7×7 k-mesh) on 16 vCPUs (AMD EPYC).", "r²SCAN single point (28 atoms, 6×6×6 k-mesh, spin-polarised): 44 s on 16 vCPUs (AMD EPYC).", "Together these used 37 vCPU-minutes."]}}